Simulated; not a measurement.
{"formula": "TmRh4B4", "space_group": "Ccce", "property": "Bader charges", "method": {"name": "r²SCAN, with Bader's analysis of the density", "program": "our DFT code", "known_error": "In our tests on ten compounds of lanthanides with 4f in the core, our DFT code's charge on the lanthanide was 0.03 to 0.08 e higher than VASP's, and no other element's differed by more."}, "notes": ["A Bader charge is not an oxidation state: in a salt it's usually smaller, and in an alloy it also counts how the atoms share the space.", "Our own script averages the atoms' charges, and gives any maximum of the density on a bond between two like atoms of a non-metal or metalloid to those atoms.", "Electrons between the atoms, as in an electride, count as an atom's unless the density has a maximum there.", "The remaining notes are on the crystal's structure and ground state.", "Tm is calculated as trivalent, with its 4f electrons held in the core, so their moment and levels are left out. Its PAW file is pslibrary's, regenerated with an added f projector that was set by agreement with VASP."], "structure": {"origin_choice": 2, "cell": {"a": 7.456, "b": 22.235, "c": 7.468}, "sites": [["Tm", "4a", 0, 0.25, 0.25], ["Tm", "8f", 0, 0.5827, 0.25], ["Rh", "16i", 0.1165, 0.0414, 0.0948], ["Rh", "16i", 0.1483, 0.2064, 0.6286], ["Rh", "16i", 0.1534, 0.1244, 0.3659], ["B", "16i", 0.1386, 0.1397, 0.0803], ["B", "16i", 0.1461, 0.1973, 0.917], ["B", "16i", 0.1689, 0.0288, 0.3885]], "relaxed_in": "r²SCAN", "starting_structure": "a calculated one from the Materials Project"}, "values": {"mean_charges_e": {"Tm": 1.79, "Rh": -0.34, "B": -0.11}, "mean_basin_volumes_Å3": {"Tm": 13.4, "Rh": 14.8, "B": 7.7}}, "ground_state": {"method": "r²SCAN", "program": "our DFT code", "energy_above_hull_meV_per_atom": 15, "magnetic_order_without_4f_moments": "none"}, "run_times": {"this_property": ["Our DFT code, r²SCAN single point with Bader charges (54 atoms, 200 k-points): 71 s on 16 vCPUs (AMD EPYC)."]}}